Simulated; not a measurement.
{"reaction": "ZrCp2(NMe2)2 → ZrCp2H(NMe2) + MeN=CH2", "what": "β-Hydride elimination from NMe2 in bis(cyclopentadienyl)bis(dimethylamido)zirconium, in the gas", "ligands": {"Cp": "cyclopentadienyl", "NMe2": "dimethylamido"}, "about": "Each species is calculated as one uncharged molecule in vacuum, in its lowest form found, whatever its form in a real solid, liquid or vapour. Molecules are chosen to fill series, and some have never been made.", "series": ["β-Hydride elimination from NMe2 in MCp2(NMe2)2, in the gas", "β-Hydride elimination from X in ZrCp2X2, in the gas"], "method": {"program": "The DFT code, in Gaussian basis sets, with all electrons and scalar relativity (X2C).", "structures": "Shapes, conformers and spins were searched with the learned potential OrbMol-v2. The lowest few of each spin were then relaxed in PBE0-D3(BJ), which also gave the harmonic vibrations. That used x2c-TZVPPall on C and H, and the energies' basis on other atoms.", "energies": "Single points on those structures, each with a search for lower electronic states, in x2c-TZVPPall (quadruple zeta from K on) with added diffuse functions, and with no counterpoise correction. Open shells are unrestricted, and so is a singlet where that lowers it. Each species has the spin that is lowest in ωB97M-V, which is the main method. ωB97M(2) is a double hybrid.", "CCSD(T)": "On restricted Hartree–Fock orbitals, in x2c-TZVPPall, plus MP2's change on going to x2c-QZVPPall with added diffuse functions. Hf to Hg instead have cc-pwCVTZ-PP and cc-pwCVQZ-PP, with core potentials. The valence is correlated, with any shells just under it, and the rest is frozen. It isn't extrapolated to a complete basis.", "thermal_terms": "An ideal gas at 1 bar, of rigid rotors with PBE0-D3(BJ)'s unscaled harmonic vibrations. The entropy of modes under about 100 cm⁻¹ is damped by Grimme's formula. Only one conformer counts, so entropies and free energies of floppy molecules are rough. All the methods share these terms, and the spin–orbit shift.", "charges_and_bond_orders": "Intrinsic charges and spin populations come from the DFT code's own form of intrinsic atomic orbitals, and bond orders are Wiberg–Mayer indices in similar orbitals.", "spin_orbit_coupling": "Its shift is that of self-consistent two-component PBE0, in a triple-zeta basis with spin–orbit core potentials on heavy atoms. A light degenerate radical has its first-order lowering instead, and a free F, Cl or Br atom has its hydride's shift plus that lowering (an atom's from the DFT code's built-in PBE atom)."}, "check_against_measurements": "This kind of step is unchecked, as the check had no such case. On 16 measured enthalpies of reductive elimination (of H2, CH4, SiH4 or a halogen, mostly from groups 13 and 14), ωB97M-V is off by a mean of 11 kJ/mol (3.7%), and passes the marks that were set beforehand.", "check_of_the_search": "Of 139 random reactions that were searched again, with 2.5 times the effort and other random starts, 0 of 263 species and 2 of 32 saddles came out over 4 kJ/mol lower. The largest fall in a barrier was 41 kJ/mol (13%). The reaction enthalpies moved by a mean of 0.1 kJ/mol (0.04%). That leaves out 1 whose repeat hadn't ended.", "products_less_reactants": {"enthalpy_at_298_K_kJ_per_mol": {"ωB97M-V": 150.1, "PBE0-D3(BJ)": 158.5, "r²SCAN-D4": 156.4, "ωB97M(2)": 152.6, "CCSD(T)": 149.2}, "agreement": "The 5 values agree on its sign. They span 9 kJ/mol, or 6% of ωB97M-V's.", "its_parts_kJ_per_mol": {"ωB97M-V electronic energy": 167.1, "spin–orbit shift": 0.0, "PBE0-D3(BJ) zero-point energy": -17.3, "heating to 298 K": 0.3}, "PBE0-D3(BJ)_entropy_at_298_K_J_per_mol_K": 184, "ωB97M-V_Gibbs_energy_at_1_bar_kJ_per_mol": {"298 K": 95, "500 K": 57, "700 K": 20}, "D3(BJ)_dispersion's_part_of_PBE0's_value_kJ_per_mol": 26.3}, "barrier": {"path": "One step, in the reactant's spin, in which a hydrogen moves from the ligand's β carbon to the centre, through a four-membered ring. No other mechanism was searched, and one may be faster.", "search": "It's the lowest found in 40 tries with the learned potential OrbMol-v2, refined in PBE0-D3(BJ). It was followed downhill to both sides in PBE0-D3(BJ) too.", "check_against_measurements": "This reaction counts as unchecked, as the check had too few cases like it. A check on 9 measured activation energies (of β-hydride elimination from alkyls of B, Al and Ga, and of the decay of SiH4, Si2H6 and GeH4) missed its marks, as only 5 gave a saddle in PBE0. With ωB97M-V added for such saddles, 9 of the same cases give one, and ωB97M-V is off by a mean of 10 kJ/mol (6.3%), and most on Si2H6, whose saddle lies under its products. Its changes between like molecules are 83% off, and too few are clear for a verdict.", "from_the_separate_reactants_to_the_saddle_without_tunnelling": {"enthalpy_at_298_K_kJ_per_mol": {"ωB97M-V": 198.8, "PBE0-D3(BJ)": 196.6, "r²SCAN-D4": 195.1, "ωB97M(2)": 201.9, "CCSD(T)": 199.0}, "agreement": "The 5 values agree on its sign. They span 7 kJ/mol, or 3% of ωB97M-V's.", "its_parts_kJ_per_mol": {"ωB97M-V electronic energy": 212.6, "spin–orbit shift": 0.0, "PBE0-D3(BJ) zero-point energy": -11.8, "heating to 298 K": -2.0}, "PBE0-D3(BJ)_entropy_at_298_K_J_per_mol_K": -6, "ωB97M-V_Gibbs_energy_at_1_bar_kJ_per_mol": {"298 K": 201, "500 K": 202, "700 K": 205}, "D3(BJ)_dispersion's_part_of_PBE0's_value_kJ_per_mol": -2.4}, "saddle_in_PBE0-D3(BJ)": {"imaginary_wavenumber_cm⁻¹": 142, "breaking": [{"bond": "C–H", "length_Å": 1.914, "order": 0.15}, {"bond": "Zr–N", "length_Å": 2.938, "order": 0.17}], "forming": [{"bond": "Zr–H", "length_Å": 1.864, "order": 0.65}], "moving_hydrogen's_intrinsic_charge_e": -0.2, "centre's_intrinsic_charge_e": 1.18, "atoms_Å": "Zr 0.000 0.000 0.000; C -1.829 -0.517 1.647; C -1.559 0.870 1.741; C -2.003 1.473 0.545; C -2.494 0.465 -0.295; C -2.395 -0.771 0.389; H -1.638 -1.248 2.416; H -1.144 1.375 2.599; H -1.918 2.517 0.290; H -2.873 0.603 -1.296; H -2.703 -1.731 0.008; C 1.394 -0.805 1.902; C 2.296 -0.213 1.001; C 2.306 -0.986 -0.177; C 1.438 -2.089 0.015; C 0.876 -1.979 1.296; H 1.165 -0.448 2.895; H 2.847 0.699 1.163; H 2.873 -0.770 -1.069; H 1.249 -2.880 -0.692; H 0.174 -2.669 1.736; C -0.187 -0.671 -2.947; N 0.247 0.527 -2.880; C -0.665 1.609 -3.148; H -0.577 -1.315 -1.187; H 0.520 -1.493 -2.905; H -1.210 -0.922 -3.257; H -0.309 2.163 -4.021; H -0.660 2.301 -2.301; H -1.693 1.273 -3.347; C 0.823 2.958 0.760; N 0.831 1.964 -0.280; C 1.992 2.217 -1.098; H -0.050 2.892 1.407; H 0.839 3.975 0.336; H 1.713 2.892 1.415; H 2.929 2.191 -0.510; H 1.946 3.223 -1.545; H 2.072 1.502 -1.912"}}, "rates": {"method": "Transition-state theory for this one path, with no tunnelling or recrossing. It's capped where the step or its reverse would outrun the collisions of hard spheres 5 Å across. It's the forward rate alone, in the high-pressure limit, so a small molecule at a reactor's pressure can be far slower, and a surface far faster. The rates aren't checked against measurements, and an error of 10 kJ/mol changes one 8-fold at 300 °C. The methods share their entropies, whose error can be tenfold too, and isn't in the spread.", "200 °C": {"log10_of_the_rate_per_s": {"ωB97M-V": -9.3, "PBE0-D3(BJ)": -9.1, "r²SCAN-D4": -8.9, "ωB97M(2)": -9.7, "CCSD(T)": -9.4}, "spread_across_methods_in_powers_of_ten": 0.8, "in_ωB97M-V": {"set_by": "the saddle", "ΔH_kJ_per_mol": 198, "log10_of_the_prefactor_of_exp(−ΔH/RT)_per_s": 12.5}}, "300 °C": {"log10_of_the_rate_per_s": {"ωB97M-V": -5.4, "PBE0-D3(BJ)": -5.2, "r²SCAN-D4": -5.1, "ωB97M(2)": -5.7, "CCSD(T)": -5.5}, "spread_across_methods_in_powers_of_ten": 0.6, "in_ωB97M-V": {"set_by": "the saddle", "ΔH_kJ_per_mol": 198, "log10_of_the_prefactor_of_exp(−ΔH/RT)_per_s": 12.6}}, "400 °C": {"log10_of_the_rate_per_s": {"ωB97M-V": -2.7, "PBE0-D3(BJ)": -2.5, "r²SCAN-D4": -2.4, "ωB97M(2)": -2.9, "CCSD(T)": -2.7}, "spread_across_methods_in_powers_of_ten": 0.5, "in_ωB97M-V": {"set_by": "the saddle", "ΔH_kJ_per_mol": 197, "log10_of_the_prefactor_of_exp(−ΔH/RT)_per_s": 12.6}}}, "species": [{"species": "ZrCp2(NMe2)2", "name": "bis(cyclopentadienyl)bis(dimethylamido)zirconium", "formula": "C14H22N2Zr", "spin": "singlet", "starts_relaxed": {"by the learned potential": 32, "by DFT, until clearly higher": 1}, "in_PBE0-D3(BJ)": {"bonds_to_the_centre": [{"ligand": "Cp", "count": 2, "binds": "by 5 of its 5 possible donor atoms", "distances_Å": {"Zr–C": [2.536, 2.55, 2.564, 2.582, 2.587]}, "sum_of_those_bonds'_orders": 1.1, "ligand's_intrinsic_charge_e": -0.33}, {"ligand": "NMe2", "count": 2, "distances_Å": {"Zr–N": 2.088}, "bond_order": 0.92, "relaxed_force_constant_N_per_m": 236, "ligand's_intrinsic_charge_e": -0.33}], "angles_degrees": {"Cp–Zr–Cp": [125], "Cp–Zr–N": [106, 111], "N–Zr–N": [95]}, "centre's_charge_e": {"intrinsic": 1.32, "Bader": 2.24}, "dipole_moment_D": 0.66, "highest_filled_level_eV": -5.26, "orbital_gap_eV": 4.73, "zero_point_energy_kJ_per_mol": 873.8, "entropy_at_298_K_J_per_mol_K": 571, "strongest_harmonic_infrared_bands_[cm⁻¹,km/mol]": [[810, 206], [818, 160], [987, 167], [2948, 508], [2977, 181]], "atoms_Å": "Zr 0.000 0.000 0.000; C -1.734 -0.439 1.869; C -1.595 0.954 1.793; C -2.096 1.376 0.536; C -2.534 0.239 -0.158; C -2.284 -0.891 0.651; H -1.447 -1.055 2.705; H -1.196 1.587 2.570; H -2.123 2.391 0.173; H -2.952 0.223 -1.152; H -2.501 -1.916 0.390; C 1.436 -1.190 1.720; C 2.331 -0.737 0.726; C 2.066 -1.448 -0.453; C 1.019 -2.364 -0.185; C 0.651 -2.220 1.160; H 1.384 -0.829 2.736; H 3.062 0.047 0.845; H 2.560 -1.311 -1.402; H 0.590 -3.070 -0.879; H -0.115 -2.783 1.667; C 0.090 -1.113 -3.074; N -0.142 -0.101 -2.080; C -0.759 1.042 -2.713; H 0.621 -1.971 -2.668; H 0.689 -0.717 -3.909; H -0.850 -1.484 -3.515; H -0.133 1.417 -3.536; H -0.892 1.865 -2.010; H -1.743 0.801 -3.148; C 0.709 3.082 0.828; N 0.873 1.896 0.035; C 2.025 2.062 -0.822; H -0.187 3.044 1.442; H 0.636 3.977 0.190; H 1.565 3.251 1.502; H 2.959 2.186 -0.250; H 1.917 2.959 -1.450; H 2.149 1.212 -1.494"}}, {"species": "ZrCp2H(NMe2)", "name": "bis(cyclopentadienyl)(dimethylamido)hydridozirconium", "formula": "C12H17NZr", "spin": "singlet", "starts_relaxed": {"by the learned potential": 32, "by DFT, until clearly higher": 1}, "in_PBE0-D3(BJ)": {"bonds_to_the_centre": [{"ligand": "Cp", "count": 1, "binds": "by 5 of its 5 possible donor atoms", "distances_Å": {"Zr–C": [2.508, 2.513, 2.513, 2.519, 2.522]}, "sum_of_those_bonds'_orders": 1.23, "ligand's_intrinsic_charge_e": -0.27}, {"ligand": "Cp", "count": 1, "binds": "by 5 of its 5 possible donor atoms", "distances_Å": {"Zr–C": [2.502, 2.534, 2.551, 2.553, 2.56]}, "sum_of_those_bonds'_orders": 1.14, "ligand's_intrinsic_charge_e": -0.31}, {"ligand": "H", "count": 1, "distances_Å": {"Zr–H": 1.848}, "bond_order": 0.82, "relaxed_force_constant_N_per_m": 150, "ligand's_intrinsic_charge_e": -0.27}, {"ligand": "NMe2", "count": 1, "distances_Å": {"Zr–N": 2.078}, "bond_order": 0.99, "relaxed_force_constant_N_per_m": 240, "ligand's_intrinsic_charge_e": -0.28}], "angles_degrees": {"Cp–Zr–Cp": [130], "Cp–Zr–H": [99], "Cp–Zr–N": [109, 114], "H–Zr–N": [98]}, "centre's_charge_e": {"intrinsic": 1.14, "Bader": 2.09}, "dipole_moment_D": 1.57, "highest_filled_level_eV": -5.89, "orbital_gap_eV": 5.09, "zero_point_energy_kJ_per_mol": 677.3, "entropy_at_298_K_J_per_mol_K": 495, "strongest_harmonic_infrared_bands_[cm⁻¹,km/mol]": [[814, 302], [994, 131], [1623, 199], [2964, 281], [2997, 68]], "atoms_Å": "Zr 0.000 0.000 0.000; C -1.662 1.366 -1.289; C -2.042 0.020 -1.466; C -1.031 -0.621 -2.213; C -0.029 0.327 -2.501; C -0.420 1.555 -1.929; H -2.229 2.119 -0.763; H -2.948 -0.430 -1.091; H -1.011 -1.661 -2.496; H 0.876 0.145 -3.057; H 0.146 2.473 -1.961; C 1.428 0.550 2.044; C 1.507 1.685 1.201; C 0.233 2.268 1.145; C -0.650 1.474 1.914; C 0.106 0.430 2.495; H 2.253 -0.103 2.284; H 2.394 2.034 0.698; H -0.037 3.149 0.585; H -1.700 1.663 2.077; H -0.281 -0.343 3.141; H 1.698 -0.296 -0.666; C 0.347 -2.637 1.501; N -0.461 -1.961 0.508; C -1.486 -2.877 0.072; H 1.190 -2.028 1.824; H 0.766 -3.566 1.091; H -0.242 -2.912 2.390; H -2.155 -2.429 -0.658; H -2.102 -3.215 0.920; H -1.050 -3.780 -0.379"}}, {"species": "MeN=CH2", "name": "N-methylmethanimine", "formula": "C2H5N", "smiles": "C=NC", "spin": "singlet"}], "run_times": ["search over shapes, conformers and spins, with the learned potential OrbMol-v2, 3 runs (8 to 39 atoms): 23 to 583 s each on 4 vCPUs (AMD EPYC).", "PBE0-D3(BJ) relaxations and vibrations, in the DFT code, 2 runs (31 to 39 atoms): 405 to 808 s each on 16 vCPUs (AMD EPYC).", "single points in four functionals, with PBE0's charges and bond orders, in the DFT code, 3 runs (31 to 39 atoms): 202 to 371 s each on 16 vCPUs (AMD EPYC).", "PBE0-D3(BJ) relaxations and vibrations, in the DFT code (8 atoms): 34 s on 4 vCPUs (AMD EPYC).", "single points in four functionals, with PBE0's charges and bond orders, in the DFT code (8 atoms): 23 s on 4 vCPUs (AMD EPYC).", "PBE0 single points without and with spin–orbit coupling, in the DFT code, 3 runs (31 to 39 atoms): 42 to 52 s each on 16 vCPUs (AMD EPYC).", "CCSD(T) in a triple-zeta basis, and MP2 in a quadruple-zeta one, in the DFT code, 3 runs (31 to 39 atoms): 87 to 185 s each on one H200.", "PBE0 single points without and with spin–orbit coupling, in the DFT code (8 atoms): 4 s on 4 vCPUs (AMD EPYC).", "CCSD(T) in a triple-zeta basis, and MP2 in a quadruple-zeta one, in the DFT code (8 atoms): 6 s on 8 vCPUs (AMD EPYC).", "search for the saddle point, with the learned potential OrbMol-v2 (39 atoms): 2,364 s on 4 vCPUs (AMD EPYC).", "PBE0-D3(BJ) saddle search and vibrations, in the DFT code (39 atoms): 2,271 s on 16 vCPUs (AMD EPYC)."]}